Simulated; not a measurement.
{"material": "amorphous Sb₂₃Ge₂₁Te₅₆", "family": "selector and phase-change alloys", "design": {"base": "Te", "second": "Ge", "second_percent": 21, "third": "Sb", "third_percent": 23, "fourth": null, "fourth_percent": 0}, "nominal_atomic_percent": {"Ge": 21.0, "Sb": 23.0, "Te": 56.0}, "method": "One cell of this glass, which learned potentials quenched from the melt and DFT then relaxed. One cell's values scatter about the glass's. The melts were cooled under a load, which was chosen to bring six trial glasses near their measured densities. So fast a quench leaves more disorder than a real glass has, and the composition may really crystallise or unmix. VASP then calculated the cells in r²SCAN+rVV10 at one k-point, without spin. A cell counts as relaxed if no force is over 0.15 eV/Å. A learned potential proposes how the ions follow a strain or a field, and directions in which it slides are pinned. That can leave one cell's modulus a fifth too high. The moduli are Voigt's averages, an upper bound. Neighbours are counted within 0.4 Å of the sum of their covalent radii but not across four-membered rings, and their means are over the atoms. The mean bond length averages each kind of bond's median. The formation energy is from the elements' crystals and molecules, whose runs had their own cutoff and k-meshes, with no correction. The electrons' responses are plain r²SCAN's. The spectrum is of independent electrons on a finer mesh, with the empty bands raised by HSE06's shift. Tauc's line is fitted where α is 100,000 to 400,000 per cm. The index is at 1550 nm, from that spectrum alone. The index leaves out the defects' absorption, below the Tauc gap or under 0.25 eV in r²SCAN. A nearly gapless cell's index can be a fifth from the others'.", "check_against_measurements": {"summary": "Against measurements on chalcogenide films and glasses, this method's mean error, and its root-mean-square error in a change, were: density 3% low and 4% (32 cases, and 1 with no value); Young's modulus 14% low and 20% (32 cases); index 7% high and 11% (18 cases); dielectric constant κ 4% high and 24% (8 cases, and 2 with no value); Tauc gap 22% low and 29% (27 cases). Over amorphous materials of all sorts, they were 1% high and 2% for 50 bond lengths, and 1% high and 13% for 53 coordination numbers. Between like materials the Tauc gap did no better than predicting no change. There were too few cases to judge dielectric constant κ. No formation energy or thermal conductivity was compared.", "properties": {"density": {"bar": "met", "least_change_taken_as_resolved": "10%"}, "Young's modulus": {"bar": "missed, with an error in a change of 20%, against a bar of 13% and 44% for predicting no change", "least_change_taken_as_resolved": "22%"}, "refractive index": {"bar": "missed, with an error in a change of 11%, against a bar of 3.5% and 22% for predicting no change", "least_change_taken_as_resolved": "13%"}, "mean bond length": {"bar": "missed, with an error in a change of 2.7% among films, against a bar of 2% and 22% for predicting no change", "least_change_taken_as_resolved": "4%"}, "mean coordination number": {"bar": "missed, with an error in a change of 13% (15% among films), against a bar of 10% and 69% for predicting no change", "least_change_taken_as_resolved": "17%"}}, "failed": {"Tauc gap, between like materials": "an error in a change of 29%, against a bar of 9% and 24% for predicting no change"}}, "atoms_in_the_cell": {"Ge": 20, "Sb": 22, "Te": 54}, "density_g_per_cm3": 5.804, "youngs_modulus_gpa": 28.554, "mean_coordination": 2.917, "mean_bond_length_angstrom": 2.849, "formation_energy_ev_per_atom": 0.011, "refractive_index": 5.628, "tauc_gap_ev": 0.515, "bulk_modulus_gpa": 20.807, "shear_modulus_gpa": 11.231, "hse06_gap_between_levels_at_gamma_ev": 0.787, "failures": ["It gave no response to a field. Its Born charges missed their sum rule by over 0.1 e an atom, as a stalled run's can, and it is left out."], "structure_from_the_learned_potential": {"cubic_cell_side_angstrom": 14.505, "positions_angstrom": {"Ge": [[3.415, 7.904, 2.488], [6.054, 0.022, 13.809], [4.488, 10.874, 0.424], [0.669, 5.67, 4.784], [12.341, 4.827, 7.539], [3.972, 12.891, 6.482], [4.053, 8.622, 12.165], [5.31, 3.65, 8.906], [13.172, 7.432, 10.53], [7.13, 10.746, 5.602], [8.689, 2.111, 13.749], [2.605, 13.797, 9.78], [7.444, 0.261, 6.479], [10.667, 2.142, 6.518], [13.636, 0.939, 10.86], [11.96, 0.162, 12.647], [8.912, 4.691, 9.731], [2.091, 5.958, 9.105], [7.395, 6.586, 3.879], [4.125, 2.018, 7.383]], "Sb": [[10.736, 12.759, 5.586], [5.59, 2.725, 13.449], [0.286, 10.326, 3.316], [9.722, 12.368, 0.017], [4.326, 7.227, 6.256], [6.502, 12.521, 11.884], [10.137, 8.966, 3.719], [1.926, 1.091, 13.903], [10.14, 0.957, 8.897], [13.819, 8.395, 14.121], [9.249, 8.525, 11.471], [5.585, 7.393, 10.256], [8.829, 4.237, 3.628], [10.009, 6.695, 0.391], [5.163, 1.339, 3.502], [13.504, 4.251, 0.441], [12.113, 0.602, 2.129], [2.608, 5.488, 13.867], [0.229, 0.245, 6.942], [11.635, 10.181, 8.642], [1.551, 14.026, 2.757], [0.653, 10.526, 10.783]], "Te": [[7.209, 10.759, 13.969], [6.476, 5.744, 7.794], [1.266, 10.396, 0.708], [11.214, 5.676, 2.745], [12.564, 13.826, 8.76], [3.807, 4.793, 10.788], [14.244, 9.028, 8.49], [7.832, 6.145, 12.006], [9.571, 0.967, 4.499], [3.113, 8.389, 8.71], [11.293, 9.312, 0.869], [9.752, 13.392, 11.838], [8.22, 0.127, 1.068], [7.838, 4.151, 0.836], [7.303, 9.742, 9.82], [12.825, 13.14, 0.168], [1.493, 12.23, 7.804], [10.693, 7.476, 9.173], [3.831, 11.315, 11.967], [11.309, 2.219, 14.213], [0.72, 13.524, 11.896], [5.076, 10.576, 7.36], [8.709, 12.183, 7.482], [2.608, 1.175, 4.857], [14.201, 5.025, 9.592], [13.648, 13.179, 4.029], [13.147, 2.769, 5.961], [5.176, 9.966, 3.108], [2.641, 4.899, 6.719], [6.293, 2.886, 5.548], [5.321, 14.34, 8.466], [4.892, 5.817, 3.581], [6.206, 13.407, 4.482], [11.132, 3.112, 10.427], [2.745, 11.592, 4.06], [13.06, 6.789, 5.947], [4.801, 7.383, 14.391], [7.703, 8.386, 1.998], [1.791, 8.155, 4.863], [7.312, 2.551, 10.175], [8.186, 8.143, 5.945], [9.339, 11.668, 3.361], [12.058, 6.008, 12.924], [1.628, 1.741, 8.931], [3.6, 3.173, 0.964], [0.45, 3.254, 12.688], [4.272, 13.55, 0.954], [1.463, 7.825, 11.981], [12.05, 10.159, 5.854], [9.6, 4.509, 6.687], [3.849, 1.089, 11.83], [0.888, 6.244, 1.483], [12.682, 10.261, 12.098], [14.452, 2.176, 2.357]]}}, "structure_relaxed_by_dft": {"cubic_cell_side_angstrom": 14.664, "positions_angstrom": {"Ge": [[3.442, 8.088, 2.444], [5.77, 0.059, 13.418], [4.76, 11.065, 0.374], [0.629, 5.994, 4.923], [12.529, 5.074, 7.799], [4.011, 13.148, 6.341], [4.159, 8.705, 12.288], [5.265, 3.618, 9.059], [13.328, 7.644, 10.786], [7.104, 10.94, 5.733], [8.509, 1.044, 13.926], [2.759, 14.027, 9.893], [7.567, 0.529, 6.489], [10.997, 2.389, 6.533], [13.736, 1.094, 10.723], [12.044, 0.44, 12.627], [8.862, 4.634, 9.882], [2.071, 6.24, 9.175], [7.396, 6.648, 4.091], [4.072, 2.084, 7.385]], "Sb": [[10.76, 12.832, 5.514], [5.694, 2.868, 13.857], [0.286, 10.523, 3.252], [10.342, 12.106, 14.301], [4.285, 7.224, 6.282], [6.645, 12.14, 11.719], [10.229, 8.848, 4.351], [1.761, 1.294, 14.17], [10.265, 1.041, 8.771], [14.095, 8.488, 14.347], [9.362, 8.459, 11.739], [5.686, 7.342, 10.33], [8.76, 4.117, 4.05], [10.541, 7.011, 0.899], [5.408, 1.429, 3.242], [13.372, 4.21, 0.389], [12.042, 0.533, 1.906], [2.53, 5.596, 13.969], [0.364, 0.258, 6.813], [11.683, 10.464, 9.024], [1.655, 14.123, 2.729], [0.535, 10.828, 11.218]], "Te": [[7.365, 10.717, 14.032], [6.504, 5.644, 7.894], [1.299, 10.495, 0.622], [11.515, 5.159, 2.748], [12.628, 14.047, 8.756], [3.751, 4.928, 10.858], [14.351, 9.441, 8.789], [7.869, 6.076, 12.108], [9.924, 1.303, 4.424], [3.264, 8.663, 8.71], [12.133, 9.301, 1.675], [9.884, 13.619, 11.923], [8.923, 13.985, 1.241], [7.555, 2.743, 1.391], [7.478, 9.746, 9.93], [13.046, 13.388, 14.538], [1.645, 12.517, 7.717], [10.845, 7.663, 9.356], [3.909, 11.443, 12.024], [11.07, 2.281, 14.344], [0.672, 13.783, 11.751], [5.115, 10.909, 7.628], [8.733, 12.475, 7.469], [2.659, 1.097, 4.857], [14.38, 5.224, 9.828], [13.842, 13.285, 3.933], [13.485, 3.067, 6.183], [5.392, 10.019, 3.017], [2.519, 4.997, 6.846], [6.292, 3.048, 5.454], [5.414, 14.601, 8.331], [4.849, 5.953, 3.556], [6.531, 13.784, 4.4], [11.124, 3.031, 10.604], [2.831, 11.724, 3.929], [13.306, 7.129, 6.295], [4.792, 7.367, 14.554], [7.773, 8.409, 2.152], [1.855, 8.434, 4.962], [7.265, 2.518, 10.397], [8.011, 8.337, 6.255], [9.388, 11.384, 3.463], [11.876, 6.228, 13.161], [1.702, 1.782, 8.878], [3.453, 3.223, 0.973], [0.363, 3.294, 12.729], [4.644, 13.765, 0.96], [1.569, 7.96, 12.125], [12.141, 10.394, 6.059], [9.796, 4.735, 6.666], [3.755, 1.232, 12.022], [0.687, 6.352, 1.371], [12.577, 10.414, 12.169], [14.438, 2.156, 2.187]]}}, "run_times": ["melt and quench on a learned NEP in LAMMPS, and an anneal on PET-MAD-S 1.6, 6 runs (96 to 104 atoms): 800 to 1,661 s each on 4 vCPUs (AMD EPYC, Intel Xeon).", "r²SCAN+rVV10 relaxation in VASP, 6 runs (96 to 104 atoms): 1,002 to 4,196 s each on 16 vCPUs (AMD EPYC, Intel Xeon).", "r²SCAN response to a field in VASP, 3 runs (96 to 104 atoms): 1,903 to 9,895 s each on 16 vCPUs (AMD EPYC, Intel Xeon).", "r²SCAN+rVV10 elastic constants in VASP, 6 runs (96 to 104 atoms): 713 to 1,916 s each on 16 vCPUs (AMD EPYC, Intel Xeon).", "HSE06 levels in VASP, 4 runs (96 to 104 atoms): 181 to 366 s each on 16 vCPUs (AMD EPYC, Intel Xeon).", "r²SCAN optical spectrum in VASP, 4 runs (96 to 104 atoms): 342 to 921 s each on 16 vCPUs (AMD EPYC, Intel Xeon).", "r²SCAN response to a field in VASP, with no result: 104 s on 16 vCPUs (AMD EPYC).", "r²SCAN+rVV10 force constants in VASP, 2 runs (96 to 104 atoms): 641 to 793 s each on 16 vCPUs (AMD EPYC)."]}